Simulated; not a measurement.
{"formula": "PbAl2Ti2O8", "space_group": "P-3", "property": "refractive index and optical absorption", "method": {"name": "r²SCAN by independent particles, moved to HSE06's gap, without excitons, local fields, phonons or spin–orbit coupling", "program": "dft", "known_error": "In our tests on 54 crystals with direct gaps over 1.2 eV, it missed the refractive index measured below the gap by 3% on average, while Abbe numbers were about a quarter too high, and absorption near the edge was often only half the measured."}, "notes": ["If p, d or f levels of Pb form a band edge, spin–orbit coupling mixes them, which can brighten a weak or forbidden transition, though not one that parity forbids.", "The onsets share the error of HSE06's gap. In our tests on 35 oxides of early transition metals to which it gave over 4 eV, HSE06's gap was always wider than the measured one, mostly an edge of absorption, by 1.0 eV on average.", "Coordinates of k are in the reciprocal axes of the conventional cell.", "The remaining notes are on the crystal's structure and ground state.", "In a wide-gap oxide of Ti, V, Nb, Ta, Mo or W, the gap in r²SCAN is typically 0 to 15% below the measured edge of absorption, by our tests.", "With spin–orbit coupling a gap in r²SCAN is usually too narrow, so it needn't be nearer the real one than the gap without."], "caution": "Some of these results are doubtful; see the notes after them.", "structure": {"cell": {"a": 5.474, "c": 7.727}, "sites": [["Pb", "1a", 0, 0, 0], ["Al", "2d", "1/3", "2/3", 0.272], ["Ti", "2d", "1/3", "2/3", 0.7235], ["O", "2d", "1/3", "2/3", 0.4966], ["O", "6g", 0.0069, 0.3928, 0.1945]], "relaxed_in": "r²SCAN", "starting_structure": "a calculated one, made by putting other elements into a structure from the Materials Project or the Crystallography Open Database and relaxing it with the learned potential PET-OMat"}, "values": {"refractive_index_at_long_wavelengths": 1.84, "electronic_permittivity": 3.38, "refractive_index_at_589_nm": 1.88, "refractive_index_at_589_nm_by_polarisation": {"across c": 1.86, "along c": 1.91}, "birefringence_at_long_wavelengths": 0.041, "birefringence_at_589_nm": 0.046, "abbe_number": 32, "onset_of_direct_absorption_at_1_per_μm_eV": 5.71, "onset_above_band_gap_eV": 0.06, "onset_of_direct_absorption_at_10_per_μm_eV": 5.71, "direct_absorption_at_589_nm_per_μm": 0, "efficiency_of_an_ideal_solar_cell_0.5_μm_thick_by_direct_absorption_percent": 0.0}, "ground_state": {"method": "r²SCAN", "program": "dft", "energy_above_hull_meV_per_atom": 86, "magnetic_order": "none"}, "notes_on_the_results": {"notes": ["Every transition is moved up by 0.93 eV, which makes the least direct gap 5.71 eV, as in HSE06. The band gap in HSE06 is 5.65 eV, and without phonons nothing is absorbed between the two.", "The transition across r²SCAN's least direct gap, at a point near k = (0.46, −0.39, 0.25), is weak: its Kane energy 2|p|²/m is 0.31 eV, as a mean over polarisations (0.30 across c and 0.33 along c). The first transition at that point whose mean Kane energy is 1 eV or more lies 1.22 eV higher. But absorption is strong just above that gap, so the transition across the least direct gap doesn't describe the edge.", "Up to 13 eV, the mean ε₂, smoothed by 0.1 eV, has peaks of 2.3 at 5.9 eV and 6.3 at 7.7 eV.", "Spin–orbit coupling, which is left out, narrows the least direct gap by 0.46 eV, and may move the onsets by as much."]}, "run_times": {"this_property": ["HSE06 single point with band energies (13 atoms, 24 k-points, bands at 1 k-point): 7 s on 16 vCPUs (AMD EPYC).", "r²SCAN single point with independent-particle optics (13 atoms, 81 k-points, 98 bands, k·p interpolation between the k-points): 21 s on 4 vCPUs (AMD EPYC).", "r²SCAN single point with independent-particle optics (13 atoms, 81 k-points, 1 k-point for the optics, 37 empty bands): 7 s on 4 vCPUs (AMD EPYC).", "Together these used 3.7 vCPU-minutes."]}}